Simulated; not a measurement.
{"formula": "BiAsO4", "space_group": "I4_1/amd", "property": "relaxed structure and formation energy", "method": {"name": "r²SCAN", "program": "dft", "known_error": "On oxides and halides in our tests, it missed measured formation enthalpies by 0.07 eV per atom and volumes by 1% on average. Its competing phases and elements may have used any of our builds. Put on one zero, their energies agreed within 0.13 meV per atom in nine of ten, but about one magnetic run in fifty ended in another state."}, "notes": ["A learned potential took the relaxation's first steps, and DFT finished it. No distortion of lower symmetry was looked for, except any that an order of spins or orbitals brings, so the crystal may be unstable against one.", "The values with spin–orbit coupling rest on a further run, with no atom moved. All the others leave it out. In our tests on four compounds of Pb, formation energies lay 0.12 eV per atom below measured enthalpies on average without the coupling, and 0.03 below with it.", "The hull is built from a list of measured and predicted phases of these elements, in the same method. Most of those were relaxed by a learned potential and then loosely by DFT, which in a few left the potential's cell as it was.", "Without spin–orbit coupling, which lowers free atoms of Tl, Pb, Bi and Po, the cohesive energy is too high.", "The formation energy is relative to rhombohedral Bi, black As (not its usual form) and O₂ molecules.", "With spin–orbit coupling a gap in r²SCAN is usually too narrow, so it needn't be nearer the real one than the gap without."], "caution": "Some of these results are doubtful; see the notes after them.", "structure": {"origin_choice": 2, "cell": {"a": 7.276, "c": 6.454}, "sites": [["Bi", "4a", 0, 0.75, 0.125], ["As", "4b", 0, 0.25, 0.375], ["O", "16h", 0, 0.0721, 0.2056]], "relaxed_in": "r²SCAN", "before_relaxation": {"source": "a calculated one from the Alexandria database", "space_group": "I4_1/amd", "origin_choice": 2, "cell": {"a": 7.38, "c": 6.51}, "sites": [["Bi", "4a", 0, 0.75, 0.125], ["As", "4b", 0, 0.25, 0.375], ["O", "16h", 0, 0.0724, 0.2019]]}}, "values": {"formation_energy_eV_per_atom": -1.412, "energy_above_hull_meV_per_atom": 17, "cohesive_energy_eV_per_atom": 4.16, "band_gap_eV": 4.05, "gap_is_direct": false, "least_direct_gap_eV": 4.11, "density_g_per_cm3": 6.76, "volume_Å3_per_atom": 14.23, "magnetic_order": "none", "formation_energy_with_spin_orbit_eV_per_atom": -1.314, "band_gap_with_spin_orbit_eV": 3.27, "least_direct_gap_with_spin_orbit_eV": 3.31, "dimensions_of_bonding": 3, "is_polar": false, "nearest_neighbours_Å": {"As–O": 1.69, "Bi–O": 2.4}, "neighbours": {"Bi": "8 O (4 at 2.40 and 4 at 2.50 Å)", "As": "4 O at 1.69 Å [AsO₄ tetrahedron, angles 100 to 115°]", "O": "1 As at 1.69 Å and 2 Bi at 2.40 and 2.50 Å"}, "shortest_distances_of_other_pairs_Å": {"Bi–Bi": 3.98}, "lowest_mixture_of_other_formulas": [{"formula": "Bi3O2(AsO4)2", "space_group": "P-1", "share_of_atoms": 0.833, "formation_energy_eV_per_atom": -1.305, "structure_is_from": "the Materials Project"}, {"formula": "AsO2", "space_group": "Pnma", "share_of_atoms": 0.167, "formation_energy_eV_per_atom": -1.238, "structure_is_from": "the Materials Project"}], "energy_above_that_mixture_meV_per_atom": -119}, "measured": ["Measured on BiAsO4 (monoclinic, P21/c): density 7.14 g/cm³ (298 K).", "Measured on BiAsO4 (phase not stated): formation enthalpy -795.21 kJ/mol (298.15 K).", "Measured on BiAsO4 (phase not stated): formation enthalpy -795.21 kJ/mol, or -1.3736 eV/atom (298.15 K).", "Measured on BiAsO4 (P21/c): volume 13.35 Å³/atom (diffraction)."], "notes_on_the_results": {"notes": ["Through its 8 O, Bi shares edges with 4 Bi and 2 As, and corners with 4 As. Through its 4 O, As shares edges with 2 Bi, and corners with 4 Bi.", "The crystal lies 17 meV per atom above another structure of this formula, a measured one (COD 9011234) in space group P2_1/c. That structure has a formation energy of −1.429 eV per atom and 13.5 Å³ per atom, and is listed with 24 atoms in its primitive cell. On its own mesh of k-points, that structure's gap is 4.0 eV in r²SCAN.", "No moments survive from a start with parallel spins.", "The band gap is indirect, from a point near k = (0.43, 0.43, 0) to a point near k = (0.44, 0.44, 0.48). The least direct gap lies at a point near k = (0.52, 0.46, 0.48). Here k is in the reciprocal axes of the conventional cell.", "Without spin–orbit coupling, a wide gap in r²SCAN of an oxide of Bi is typically within about 10% of the measured edge of absorption."]}, "run_times": {"relaxation_and_ground_state": ["The learned potential PET-MAD, first guess at the structure, which DFT may not use (12 atoms): 18 s on 4 vCPUs (AMD EPYC).", "r²SCAN single point, 3 runs (12 atoms): from 6 s (32 k-points) to 10 s (6×6×6 k-mesh) on 4 vCPUs (AMD EPYC), summing to 24 s.", "r²SCAN relaxation (12 atoms, 4×4×4 k-mesh, 5 steps): 10 s on 4 vCPUs (AMD EPYC).", "r²SCAN single point with band energies, 5 runs (12 atoms, 4×4×4 k-mesh): from 9 s (bands at 39 k-points) to 12 s (bands at 62 k-points) on 4 vCPUs (AMD EPYC), summing to 52 s.", "r²SCAN+SOC single point with band energies (12 atoms, 32 k-points, bands at 13 k-points): 17 s on 4 vCPUs (AMD EPYC).", "r²SCAN+SOC single point with band energies (12 atoms, 32 k-points, with a search for the band edges over many further k-points): 9 s on 16 vCPUs (AMD EPYC).", "Together these used 10 vCPU-minutes."]}}